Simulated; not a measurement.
{"series": "Knocking Cl, kicked with any ligands of its own, off Si(111), with one H on each top Si atom, along the normal, after a modification (3 in the cell, or 2.6 per nm²)", "what_changes": "the modifier, and with it the site", "about": "These values are gathered from the members' own records, and the series may have further members that aren't given here. A pair of members is compared in the methods that have both. The methods disagree on it if two put it in opposite orders, each by more than any stated margin, and it's otherwise too close to tell if one is within that margin. Signs are counted likewise. A percentage is null where the mean size is within the margin. Agreement between methods doesn't show that they're right.", "quantities": [{"quantity": "the least kick that takes it off, in eV", "methods_and_checks": ["Molecular dynamics in r²SCAN in VASP, on few k-points, with each threshold found to within 3%. Where surfaces are compared, each has one site, chosen for its few bonds to the host, and beside a foreign atom if any is. It needn't be the easiest site. A group's atoms all get the same velocity, and the threshold for a recoil of just one of them could be quite different. A sample was searched again in other functionals. Three thresholds in r²SCAN were checked against electron-beam damage. A threshold's largest part is the energy to free an atom, which was checked by 24 elements' cohesive energies, without zero-point or spin–orbit terms. In r²SCAN those are a mean of 0.36 eV (6%) off, and the differences between elements 0.51 eV (25%), of which 94% have the right sign. The three thresholds meet the marks that were set beforehand, but those differences miss theirs, of 20%, so a comparison between elemental solids is rough."], "members": [{"member": "H replaced by Cl: Cl from atom 67, with 1 bond to Si", "r²SCAN": 4.8}, {"member": "added HCl: Cl from atom 70, with 1 bond to Si", "note": "Cl₃Si leaves.", "r²SCAN": 3.9}]}, {"quantity": "the frozen removal energy, in eV", "methods_and_checks": ["In VASP, on few k-points. The energy to take the kicked atoms far away with every atom frozen, theirs and the slab's, as single points on the r²SCAN structure. The slab and the free atoms are each neutral, and each the lowest that a few starting spins led to. The other methods start from r²SCAN's electronic states, and only rVV10 has long-range dispersion. Nothing relaxes, so it's more than a desorption energy. It can't be measured."], "members": [{"member": "H replaced by Cl: Cl from atom 67, with 1 bond to Si", "r²SCAN": 4.14, "r²SCAN+rVV10": 4.25, "PBEsol": 4.42, "RPBE": 3.9, "HSE06": 4.15}, {"member": "added HCl: Cl from atom 70, with 1 bond to Si", "r²SCAN": 4.43, "r²SCAN+rVV10": 4.53, "PBEsol": 4.7, "RPBE": 4.11, "HSE06": 4.42}], "agreement": {"margin": 0.1, "all methods": {"on_each_member's_sign": {"agree": 2, "disagree": 0}, "on_each_pair's_order": {"agree": 1, "disagree": 0}}, "r²SCAN+rVV10 against r²SCAN": {"on_each_member's_sign": {"agree": 2, "disagree": 0}, "on_each_pair's_order": {"agree": 1, "disagree": 0}, "mean_difference": 0.105, "mean_absolute_difference_as_percent_of_the_mean_size": 2.5, "mean_absolute_difference_in_changes_between_members_as_percent_of_their_mean_size": 3.4}, "PBEsol against r²SCAN": {"on_each_member's_sign": {"agree": 2, "disagree": 0}, "on_each_pair's_order": {"agree": 1, "disagree": 0}, "mean_difference": 0.275, "mean_absolute_difference_as_percent_of_the_mean_size": 6.4, "mean_absolute_difference_in_changes_between_members_as_percent_of_their_mean_size": 3.4}, "RPBE against r²SCAN": {"on_each_member's_sign": {"agree": 2, "disagree": 0}, "on_each_pair's_order": {"agree": 1, "disagree": 0}, "mean_difference": -0.28, "mean_absolute_difference_as_percent_of_the_mean_size": 6.5, "mean_absolute_difference_in_changes_between_members_as_percent_of_their_mean_size": 27.6}, "HSE06 against r²SCAN": {"on_each_member's_sign": {"agree": 2, "disagree": 0}, "on_each_pair's_order": {"agree": 1, "disagree": 0}, "mean_difference": 0.0, "mean_absolute_difference_as_percent_of_the_mean_size": 0.2, "mean_absolute_difference_in_changes_between_members_as_percent_of_their_mean_size": 6.9}}}]}